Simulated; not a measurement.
{"formula": "Ag2GeO2F2", "space_group": "C2/m", "property": "band gap under pressure", "method": {"name": "r²SCAN, from cells of slightly less and more volume with the shape and atoms relaxed, at 0 K", "program": "dft", "known_error": "In our tests of r²SCAN on nine mostly stiff crystals without moments, the gap's dE/d ln V was on average 1.0 eV from the measured one and its dE/dP 7 meV per GPa, though a soft crystal's error per GPa can be many times that."}, "notes": ["The remaining notes are on the crystal's structure and ground state.", "r²SCAN puts Cu's and Ag's filled d levels too high, so such a compound's gap is typically 0.8 to 1.5 eV too narrow, and can close."], "caution": "Some of these results are doubtful; see the notes after them.", "values": {"gap_slope_with_pressure_meV_per_GPa": null, "gap_slope_with_log_volume_eV": null, "least_direct_gap_slope_with_log_volume_eV": null, "hydrostatic_bulk_modulus_GPa": 90.0}, "structure": {"cell": {"a": 10.661, "b": 2.803, "c": 6.484, "beta": 118.59}, "sites": [["Ag", "4i", 0.1542, 0, 0.6872], ["Ge", "2a", 0, 0, 0], ["O", "4i", 0.3996, 0, 0.0495], ["F", "4i", 0.1359, 0, 0.3203]], "relaxed_in": "r²SCAN", "starting_structure": "a calculated one from the Alexandria database"}, "ground_state": {"method": "r²SCAN", "program": "dft", "energy_above_hull_meV_per_atom": 32, "band_gap_eV": 1.01, "magnetic_order": "none"}, "notes_on_the_results": {"notes": ["With 2% less and more volume (steps of 0.02 in ln V), and the shape and atoms relaxed, the pressure changes by +2.00 and −1.60 GPa, which is a bulk modulus of 90.0 GPa. Each 1% of volume changes a by 0.53%, b by 0.22% and c by 0.09%, and the angles too.", "The r²SCAN gap changes by −33 meV when squeezed and by +13 meV when stretched. Those make no single slope. The squeezed side alone gives a dE/d ln V of 1.64 eV and the stretched side 0.64, and neither counts as a result.", "The least direct gap changes by +52 meV when squeezed and by −61 meV when stretched. Those make no single slope. The squeezed side alone gives a dE/d ln V of −2.59 eV and the stretched side −3.04, and neither counts as a result.", "A small strain leads to a lower energy, so the structure may be unstable, and these results are for it with its symmetry kept."]}, "run_times": {"this_property": ["r²SCAN relaxation in a fixed cell, 7 runs (7 atoms, 432 k-points): from 6 s to 14 s (both of those: 5 steps) on 16 vCPUs (AMD EPYC), summing to 72 s.", "r²SCAN single point with band energies, 3 runs (7 atoms): from 7 s (108 k-points, bands at 87 k-points) to 15 s (288 k-points, bands at 90 k-points) on 4 vCPUs (AMD EPYC), summing to 30 s.", "Together these used 21 vCPU-minutes."]}}